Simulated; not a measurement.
{"formula": "LaFeRhP2", "space_group": "I-4m2", "property": "magnetic moments under pressure", "method": {"name": "r²SCAN, from cells of slightly less and more volume with the shape and atoms relaxed, at 0 K", "program": "dft", "known_error": "In our tests of r²SCAN on three strongly magnetic metals, the net moment's fall with pressure was within 12% of the measured one in two of them, but three times too small in YFe₂, and in 29 crystals whose d ln m/d ln V was 1 or more, another meta-GGA found no magnetic order in half, and typically differed by a factor of two in the rest."}, "notes": ["The remaining notes are on the crystal's structure and ground state.", "r²SCAN puts the magnetic metals Cr, Fe and Co too low in energy beside many of their compounds, so one that has been made can seem unstable, most of all where that element is among its competing phases.", "r²SCAN can give a metal moments that are too large, or that the real one lacks, and can choose the wrong order."], "structure": {"cell": {"a": 3.983, "c": 10.954}, "sites": [["La", "2a", 0, 0, 0], ["Fe", "2c", 0, 0.5, 0.25], ["Rh", "2d", 0, 0.5, 0.75], ["P", "4e", 0, 0, 0.3569]], "relaxed_in": "r²SCAN", "starting_structure": "a calculated one from the Alexandria database"}, "values": {"log_moment_slope_with_log_volume": 0.85, "hydrostatic_bulk_modulus_GPa": 96.2}, "ground_state": {"method": "r²SCAN", "program": "dft", "energy_above_hull_meV_per_atom": 46, "magnetic_order": "antiferromagnetic"}, "notes_on_the_results": {"notes": ["With 2% less and more volume (steps of 0.02 in ln V), and the shape and atoms relaxed, in the same magnetic order, the pressure changes by +1.94 and −1.91 GPa, which is a bulk modulus of 96.2 GPa. Each 1% of volume changes a by 0.11% and c by 0.77%.", "The integral of the spin density's size, which is 0.58 μB per atom, changes by −1.70% when squeezed and by +1.69% when stretched, so d ln m/d ln V is 0.85."]}, "run_times": {"this_property": ["r²SCAN relaxation in a fixed cell, 8 runs (10 atoms, 560 k-points, spin-polarised): from 28 s to 1.9 min (both of those: 3 steps) on 16 vCPUs, summing to 9.0 min."]}}